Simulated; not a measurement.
{"step": "CH2NCH* → CH2N* + CH*", "face": "θ-CuAl₂(001)", "about": "Part of a network of reactions for the thermal atomic layer deposition of CuAl2 on itself. The slab was cut from the crystal at rev-vdW-DF2's lattice (a = 6.044, c = 4.870 Å), and is 7.1 Å thick, with its lowest 55% of atoms held and Al outermost. In rev-vdW-DF2 it had the lowest surface energy of 29 endings of 9 low-index faces that aren't polar, each in its smallest cell, at chemical potentials midway between those of the film's equilibria with its two neighbouring solids. In rev-vdW-DF2's tests of this slab with Cl, CO and an adatom, a finer k-mesh than the energies' moved an energy of adsorption by up to 0.07 eV (5.8%), a wider cell (where the site was the same) by 0.02 eV (1.8%), and more held layers by 0.10 eV (8.0%), where the percentages are of those energies' mean size. The film is taken to be this form of the crystal, though it may grow in another, or be amorphous.", "method": "Plane-wave PAW DFT in our DFT code. rev-vdW-DF2 made the structures and vibrations, from starts that learned potentials proposed, and r²SCAN+rVV10, optB88-vdW and RPBE are single points on those structures. optB88-vdW is close kin to rev-vdW-DF2, so their agreement shows little, and RPBE has no dispersion, so it binds large fragments too weakly. A star marks what is adsorbed. Each fragment is alone in its cell on a clean face, where a film that grows is crowded and rough. Energies are electronic, with no zero-point energy unless they say so. The slab is Al64Cu24, with its lowest 48 atoms held, in a cell of 1.46 nm² by 25 Å, with a dipole correction. Its k-mesh is 3×3 for structures and 3×3 for energies, which are extrapolated from a Gaussian smearing of 0.2 eV. Each energy had a search for lower electronic states. rev-vdW-DF2's also tested for a magnet, and the other methods have spin only where it found one. Wavenumbers are with the slab held still, so by the reduced mass the stretch of a bond to one of its atoms is too low, by up to about half where that atom is much the lighter. Reactants and products are each at their lowest found, and apart, from runs that aren't among those timed here. Atoms count as bonded within 1.22 times the sum of their covalent radii plus 0.1 Å, and hollows of different stacking aren't told apart.", "search": "The learned potential PET-MAD began 18 scans and 40 guesses with the bonds half made, and refined the lowest, which it also tried at 24 other places. Another learned potential climbed from 32 copies of the lowest tops. DFT tried 3 of the lowest paths, and a lower one may exist. Moves between sites and conformers are taken to be faster than the step. One calculator jumped between all these structures, which is the likely cause of any warning on its trajectory's energy.", "known_errors": ["Against 15 barriers of small molecules on Ru, Rh, Ir and NiAl, derived from measurements (three are those of functionals that match molecular beams, one of them RPBE), the mean absolute error was 0.41 eV (46% of the mean size) in rev-vdW-DF2, 0.50 (55%) in r²SCAN+rVV10, 0.35 (39%) in optB88-vdW and 0.16 (18%) in RPBE. On average rev-vdW-DF2 put the 7 from the gas 0.56 eV (77%) too low, the 5 splittings on the surface 0.29 eV (31%) too low and the 3 recombinations 0.28 eV (22%) too high. In rev-vdW-DF2, 29 differences between them of over 0.2 eV (0.87 on average) were 58% off, and 86% had the right sign. So rev-vdW-DF2 missed our pass mark (0.2 eV and 25%, with differences under 50% off and 85% right in sign). RPBE met it. Trends between faces are barely tested. No measured case had a halogen, a precursor or a large ligand, or was on Mo or a silicide.", "A random 162 steps were searched again on PET-MAD alone, about three times as hard and from another seed. In rev-vdW-DF2 its top was over 0.1 eV lower (about 14% of a typical barrier) in 24, and that much higher in 11. Only 10 of the lower ones were converged saddles that lead to the products, and those were at most 0.5 eV lower.", "As a test of the program alone, VASP made r²SCAN+rVV10 single points on the same structures for 1099 steps of smaller fragments without spin. Its barriers differed from our DFT code's by a mean 0.004 eV (0.6% of their mean size), and by at most 0.03."], "outcome": "The top is a saddle that was converged on DFT's forces, with a negative curvature along its mode. DFT relaxations from its two sides gave the structures before and after it. Those could stop at 0.05 eV/Å, so either may be a shelf and no true minimum.", "top_above_the_reactants_eV": {"rev-vdW-DF2": 1.3, "r²SCAN+rVV10": 1.36, "optB88-vdW": 1.22, "RPBE": 1.5, "range": "0.28 eV, 21% of their mean size (0.14 eV without RPBE)"}, "reaction_energy_eV": {"rev-vdW-DF2": -0.79, "r²SCAN+rVV10": -0.86, "optB88-vdW": -0.93, "RPBE": -0.74, "range": "0.19 eV, 23% of their mean size (0.14 eV without RPBE)", "signs": "agree"}, "rates": {"about": "By transition-state theory, at kT/h over the highest in free energy of the top and the two sides, with no tunnelling, diffusion or count of equivalent paths. Where two fragments meet, a constant is per site, and is to be multiplied by both coverages. The adsorbate's atoms vibrate harmonically on a rigid slab, with imaginary modes and those under 50 cm⁻¹ raised to that, which understates the entropy of what is loosely bound.", "°C": [200, 300, 400], "forward": {"rev-vdW-DF2_zero_point_change_to_the_top_eV": -0.11, "rev-vdW-DF2_prefactor_over_the_top_at_300_°C_per_s": "3.6e+12", "log10_rate_constant_per_s": {"rev-vdW-DF2": [-0.2, 2.1, 3.7], "r²SCAN+rVV10": [-0.8, 1.6, 3.2], "optB88-vdW": [0.6, 2.7, 4.2], "RPBE": [-2.4, 0.3, 2.2], "range": [3.0, 2.4, 2.0], "range_without_RPBE": [1.4, 1.1, 1.0]}}, "backward": {"rev-vdW-DF2_zero_point_change_to_the_top_eV": -0.02, "rev-vdW-DF2_prefactor_over_the_top_at_300_°C_per_s": "9.5e+12", "log10_rate_constant_per_s": {"rev-vdW-DF2": [-9.1, -5.2, -2.5], "r²SCAN+rVV10": [-10.4, -6.3, -3.4], "optB88-vdW": [-9.7, -5.7, -2.9], "RPBE": [-10.7, -6.5, -3.6], "range": [1.6, 1.3, 1.1], "range_without_RPBE": [1.3, 1.1, 0.9]}}}, "in_rev-vdW-DF2": {"apart": {"CH2NCH*": "C to 2 Al; N to 1 Al", "CH2N*": "C to 1 Al; N to 2 Al", "CH*": "C to 3 Al"}, "along_the_path": {"before": {"eV_against_the_top_on_the_structures_mesh": -1.18, "parting_C1–N3_Å": 1.42, "bonded": "C to 2 Al; N to 1 Al; C to 1 Al"}, "top": {"eV_against_the_top_on_the_structures_mesh": 0.0, "parting_C1–N3_Å": 2.06, "bonded": "C to 2 Al and 1 Cu; N to 2 Al; C to 1 Al"}, "after": {"eV_against_the_top_on_the_structures_mesh": -1.0, "parting_C1–N3_Å": 3.2, "bonded": "C to 3 Al and 1 Cu; N to 2 Al; C to 1 Al"}}, "at_the_top": {"bonds_to_the_slab_Å": {"C1–Al(s)": [1.96, 2.02], "C1–Cu(s)": [2.36], "N3–Al(s)": [1.86, 1.89], "C4–Al(s)": [2.08]}, "own_bonds_Å": {"C1–H2": 1.1, "N3–C4": 1.46, "C4–H5": 1.1, "C4–H6": 1.1}, "bader_charge_e": -2.99, "bader_charges_e": {"C1": -1.24, "H2": 0.04, "N3": -1.55, "C4": -0.25, "H5": 0.0, "H6": 0.0}, "work_function_eV": {"clean": 4.06, "with_it": 4.0}, "d_band_centre_of_the_bonded_atoms_when_clean_eV": -3.8, "largest_move_of_a_slab_atom_Å": 0.48, "wavenumbers_cm-1": "356i 183 218 399 403 459 509 529 625 706 801 891 1096 1126 1422 2911 2971 2988", "structure_Å": "C1 0.00 0.00 1.04; H2 0.35 -0.41 2.00; N3 0.47 2.01 1.09; C4 1.39 2.71 1.97; H5 2.17 2.05 2.40; H6 0.89 3.26 2.79; Cu(s) 0.39 -1.25 -0.93; Al(s) 1.39 0.88 -0.12; Al(s) -1.79 -0.16 0.24; Al(s) -0.78 2.91 0.04; Al(s) 2.28 3.78 0.42"}}, "run_times": ["a search for a fragment's poses with the learned potential PET-MAD (94 atoms): 522 s on 16 vCPUs (AMD EPYC).", "a search for a step's saddles with the learned potential PET-MAD (94 atoms): 388 s on 16 vCPUs (AMD EPYC).", "rev-vdW-DF2 search for a saddle and its ends in our DFT code, with the learned potential PET-MAD choosing the steps, 2 runs (94 atoms): 1,732 to 3,578 s each on 16 vCPUs (AMD EPYC, Intel Xeon).", "rev-vdW-DF2 relaxation of a slab in our DFT code (88 atoms): 45 s on 16 vCPUs (AMD EPYC).", "rev-vdW-DF2 single point on a slab in our DFT code, with a search for lower electronic states, 3 runs (88 to 94 atoms): 29 to 288 s each on 16 vCPUs (AMD EPYC).", "r²SCAN+rVV10 single point on a slab in our DFT code, with a search for lower electronic states, 2 runs (88 to 94 atoms): 112 to 345 s each on 16 vCPUs (AMD EPYC, Intel Xeon).", "optB88-vdW single point on a slab in our DFT code, with a search for lower electronic states, 2 runs (88 to 94 atoms): 32 to 77 s each on 16 vCPUs (AMD EPYC, Intel Xeon).", "RPBE single point on a slab in our DFT code, with a search for lower electronic states, 2 runs (88 to 94 atoms): 34 to 45 s each on 16 vCPUs (AMD EPYC).", "searches for saddles and their ends with a learned potential, and not DFT (94 atoms): 13 s on one shared H100.", "rev-vdW-DF2 force constants of an adsorbate by finite differences in our DFT code (94 atoms): 790 s on 16 vCPUs (AMD EPYC)."]}